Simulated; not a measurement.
{"step": "Si3H8* → SiH3SiHSiH3* + H*", "face": "tetragonal MoSi₂(112)", "about": "Part of a network of reactions for the thermal atomic layer deposition of MoSi2 on itself. The slab was cut from the crystal at rev-vdW-DF2's lattice (a = 3.215, c = 7.867 Å), and is 8.3 Å thick, with its lowest 57% of atoms held and Si outermost. In rev-vdW-DF2 it had the lowest surface energy of 19 endings of 9 low-index faces that aren't polar, each in its smallest cell, at chemical potentials midway between those of the film's equilibria with its two neighbouring solids. In rev-vdW-DF2's tests of this slab with Cl, CO and an adatom, a finer k-mesh than the energies' moved an energy of adsorption by up to 0.02 eV (1.8%), a wider cell (where the site was the same) by 0.03 eV (2.3%), and more held layers by 0.09 eV (7.4%), where the percentages are of those energies' mean size. Its outer atoms shift off their symmetric places, in patterns that lie within 0.02 eV a cell of one another. The film is taken to be this form of the crystal, though it may grow in another, or be amorphous.", "method": "Plane-wave PAW DFT in our DFT code. rev-vdW-DF2 made the structures and vibrations, from starts that learned potentials proposed, and r²SCAN+rVV10, optB88-vdW and RPBE are single points on those structures. optB88-vdW is close kin to rev-vdW-DF2, so their agreement shows little, and RPBE has no dispersion, so it binds large fragments too weakly. A star marks what is adsorbed. Each fragment is alone in its cell on a clean face, where a film that grows is crowded and rough. Energies are electronic, with no zero-point energy unless they say so. The slab is Mo24Si60, with its lowest 48 atoms held, in a cell of 1.24 nm² by 25 Å, with a dipole correction. Its k-mesh is 2×2 shifted for structures and 3×3 for energies, which are extrapolated from a Gaussian smearing of 0.2 eV. Each energy had a search for lower electronic states. rev-vdW-DF2's also tested for a magnet, and the other methods have spin only where it found one. Wavenumbers are with the slab held still, so by the reduced mass the stretch of a bond to one of its atoms is too low, by up to about half where that atom is much the lighter. Reactants and products are each at their lowest found, and apart, from runs that aren't among those timed here. For a metal complex that any cycle doses, a whole silane, H2, O2, O3 and N2O, that is only among the forms in which it lands from the gas. Free molecules and solids were relaxed in rev-vdW-DF2 too, in cells and meshes of their own, and each method has one cutoff for them and the slab. Atoms count as bonded within 1.22 times the sum of their covalent radii plus 0.1 Å, and hollows of different stacking aren't told apart.", "search": "The learned potential PET-MAD began 18 scans and 40 guesses with the bonds half made, and refined the lowest, which it also tried at 24 other places. Another learned potential climbed from 32 copies of the lowest tops. DFT tried 4 of the lowest paths, and a lower one may exist. Moves between sites and conformers are taken to be faster than the step. One calculator jumped between all these structures, which is the likely cause of any warning on its trajectory's energy.", "known_errors": ["Against 15 barriers of small molecules on Ru, Rh, Ir and NiAl, derived from measurements (three are those of functionals that match molecular beams, one of them RPBE), the mean absolute error was 0.41 eV (46% of the mean size) in rev-vdW-DF2, 0.50 (55%) in r²SCAN+rVV10, 0.35 (39%) in optB88-vdW and 0.16 (18%) in RPBE. On average rev-vdW-DF2 put the 7 from the gas 0.56 eV (77%) too low, the 5 splittings on the surface 0.29 eV (31%) too low and the 3 recombinations 0.28 eV (22%) too high. In rev-vdW-DF2, 29 differences between them of over 0.2 eV (0.87 on average) were 58% off, and 86% had the right sign. So rev-vdW-DF2 missed our pass mark (0.2 eV and 25%, with differences under 50% off and 85% right in sign). RPBE met it. Trends between faces are barely tested. No measured case had a halogen, a precursor or a large ligand, or was on Mo or a silicide.", "A random 162 steps were searched again on PET-MAD alone, about three times as hard and from another seed. In rev-vdW-DF2 its top was over 0.1 eV lower (about 14% of a typical barrier) in 24, and that much higher in 11. Only 10 of the lower ones were converged saddles that lead to the products, and those were at most 0.5 eV lower.", "As a test of the program alone, VASP made r²SCAN+rVV10 single points on the same structures for 1099 steps of smaller fragments without spin. Its barriers differed from our DFT code's by a mean 0.004 eV (0.6% of their mean size), and by at most 0.03."], "outcome": "The top is a saddle that was converged on DFT's forces, with a negative curvature along its mode. DFT relaxations from its two sides gave the structures before and after it. Those could stop at 0.05 eV/Å, so either may be a shelf and no true minimum.", "top_above_the_reactants_eV": {"rev-vdW-DF2": 0.38, "r²SCAN+rVV10": 0.33, "optB88-vdW": 0.46, "RPBE": 0.43, "range": "0.13 eV, 32% of their mean size (0.13 eV without RPBE)"}, "top_above_the_free_molecule_eV": {"rev-vdW-DF2": -0.16, "r²SCAN+rVV10": -0.19, "optB88-vdW": -0.18, "RPBE": 0.7, "range": "0.89 eV, 289% of their mean size (0.03 eV without RPBE)", "signs": "differ, but only by RPBE's"}, "reaction_energy_eV": {"rev-vdW-DF2": -1.22, "r²SCAN+rVV10": -1.37, "optB88-vdW": -1.2, "RPBE": -1.22, "range": "0.17 eV, 14% of their mean size (0.17 eV without RPBE)", "signs": "agree"}, "rates": {"about": "By transition-state theory, at kT/h over the highest in free energy of the top and the two sides, with no tunnelling, diffusion or count of equivalent paths. Where two fragments meet, a constant is per site, and is to be multiplied by both coverages. The adsorbate's atoms vibrate harmonically on a rigid slab, with imaginary modes and those under 50 cm⁻¹ raised to that, which understates the entropy of what is loosely bound.", "°C": [200, 300, 400], "forward": {"rev-vdW-DF2_zero_point_change_to_the_top_eV": -0.06, "rev-vdW-DF2_prefactor_over_the_top_at_300_°C_per_s": "1.1e+12", "log10_rate_constant_per_s": {"rev-vdW-DF2": [8.6, 9.2, 9.6], "r²SCAN+rVV10": [9.1, 9.6, 10.0], "optB88-vdW": [7.7, 8.5, 9.0], "RPBE": [8.1, 8.8, 9.3], "range": [1.4, 1.1, 1.0], "range_without_RPBE": [1.4, 1.1, 1.0]}}, "backward": {"rev-vdW-DF2_zero_point_change_to_the_top_eV": -0.05, "rev-vdW-DF2_prefactor_over_the_top_at_300_°C_per_s": "4.0e+12", "log10_rate_constant_per_s": {"rev-vdW-DF2": [-3.9, -1.0, 1.0], "r²SCAN+rVV10": [-5.1, -2.0, 0.2], "optB88-vdW": [-4.7, -1.6, 0.5], "RPBE": [-4.5, -1.5, 0.6], "range": [1.2, 1.0, 0.8], "range_without_RPBE": [1.2, 1.0, 0.8]}}, "from_the_gas": {"about": "Of an ideal gas that is trapped at every collision, and then either leaves or takes this step, on 15 sites a nm².", "collisions_per_site_and_s_at_10_Pa": [8400.0, 7600.0, 7000.0], "log10_chance_per_collision": {"rev-vdW-DF2": [-2.6, -2.8, -2.9], "r²SCAN+rVV10": [-2.3, -2.5, -2.7], "optB88-vdW": [-2.4, -2.6, -2.8], "RPBE": [-11.8, -10.4, -9.4], "range": [9.5, 7.9, 6.7], "range_without_RPBE": [0.3, 0.3, 0.2]}}}, "in_rev-vdW-DF2": {"apart": {"Si3H8*": "no bond to the slab", "H*": "H to 1 Si", "SiH3SiHSiH3*": "Si to 1 Si"}, "along_the_path": {"before": {"eV_against_the_top_on_the_structures_mesh": -0.42, "parting_Si5–H6_Å": 1.52, "bonded": "no bond to the slab"}, "top": {"eV_against_the_top_on_the_structures_mesh": 0.0, "parting_Si5–H6_Å": 1.67, "bonded": "Si to 1 Si; H to 1 Si"}, "after": {"eV_against_the_top_on_the_structures_mesh": -0.97, "parting_Si5–H6_Å": 3.42, "bonded": "Si to 1 Si; H to 1 Si"}}, "at_the_top": {"bonds_to_the_slab_Å": {"Si5–Si(s)": [2.6], "H6–Si(s)": [1.78]}, "own_bonds_Å": {"Si1–H2": 1.49, "Si1–H3": 1.5, "Si1–H4": 1.49, "Si1–Si5": 2.36, "Si5–H6": 1.67, "Si5–H7": 1.5, "Si5–Si8": 2.36, "Si8–H9": 1.5, "Si8–H10": 1.49, "Si8–H11": 1.5}, "bader_charge_e": -0.18, "bader_charges_e": {"Si1": 2.02, "Si5": 0.91, "Si8": 2.01}, "work_function_eV": {"clean": 4.58, "with_it": 4.28}, "largest_move_of_a_slab_atom_Å": 0.09, "wavenumbers_cm-1": "193i 35 38 50 79 95 116 133 171 344 402 417 441 476 518 530 647 687 796 837 889 903 904 909 928 1085 2094 2117 2132 2141 2143 2154 2158", "structure_Å": "Si1 0.00 0.00 3.02; H2 0.53 1.13 2.20; H3 0.08 0.36 4.47; H4 -1.42 -0.28 2.67; Si5 1.28 -1.95 2.64; H6 1.94 -2.66 1.29; H7 2.62 -1.72 3.28; Si8 0.20 -3.89 3.42; H9 0.63 -4.17 4.83; H10 -1.28 -3.70 3.39; H11 0.58 -5.06 2.56; Si(s) 1.15 -1.65 0.06"}}, "notes": ["Si3H8* is taken as it lands from the gas, with no full bond from its Si to the slab. A form with one may be much lower, and may be the one in which it lands on another face.", "In RPBE the reactant lies above the free molecule at this structure, so that method's rates here mean little."], "run_times": ["a search for a fragment's poses with the learned potential PET-MAD (95 atoms): 628 s on 16 vCPUs (AMD EPYC).", "a search for a step's saddles with the learned potential PET-MAD (95 atoms): 1,025 s on 16 vCPUs (AMD EPYC).", "rev-vdW-DF2 search for a saddle and its ends in our DFT code, with the learned potential PET-MAD choosing the steps, 2 runs (95 atoms): 496 to 1,122 s each on 16 vCPUs (AMD EPYC).", "rev-vdW-DF2 relaxation of a slab in our DFT code (84 atoms): 23 s on 16 vCPUs (AMD EPYC).", "rev-vdW-DF2 single point on a slab in our DFT code, with a search for lower electronic states, 3 runs (84 to 95 atoms): 16 to 308 s each on 16 vCPUs (AMD EPYC).", "r²SCAN+rVV10 single point on a slab in our DFT code, with a search for lower electronic states, 2 runs (84 to 95 atoms): 92 to 164 s each on 16 vCPUs (AMD EPYC).", "optB88-vdW single point on a slab in our DFT code, with a search for lower electronic states, 2 runs (84 to 95 atoms): 29 to 48 s each on 16 vCPUs (AMD EPYC).", "RPBE single point on a slab in our DFT code, with a search for lower electronic states, 2 runs (84 to 95 atoms): 41 to 43 s each on 16 vCPUs (AMD EPYC).", "searches for saddles and their ends with a learned potential, and not DFT (95 atoms): 26 s on one shared H100.", "rev-vdW-DF2 force constants of an adsorbate by finite differences in our DFT code, 2 runs (95 atoms): 380 to 479 s each on 16 vCPUs (AMD EPYC)."]}